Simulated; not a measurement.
{"formula": "Pd2IrTe6", "space_group": "P-31m", "property": "optical response and colour of a metal", "method": {"name": "r²SCAN+rVV10", "program": "dft", "known_error": "In our tests on 21 metals, its reflectance near 633 nm missed the measured one by 4 percentage points in the median, but by 19 to 28 in copper, TiN and AuAl₂, and in an earlier test by 38 in VN."}, "notes": ["The spectrum is that of independent particles, without local fields or spin–orbit coupling. The free electrons' damping isn't calculated, but taken as 0.1 eV. The transitions between bands are smeared by 0.1 eV, and their lifetimes, which would smooth peaks and dips, are left out.", "A reflectance is a flat surface's at normal incidence, and the colour is that of its mirror reflection in daylight. They and ε are means over polarisations. The film is free-standing and has that mean ε, and the sunlight is AM1.5G. The sphere is far smaller than the wavelength, and a value for a range is a mean over photon energy.", "Local fields would change ε most for light polarised perpendicular to its layers.", "The lowest plasmon is taken as the first energy at which ε₁ rises through zero with an ε₂ under 2, or under 5 if that zero is sharp. The strongest peak of energy loss can lie far higher. Over 8 eV ε₁ often grazes zero, so the plasmon can be many eV wide, and another zero could have counted. Its energy hasn't been tested against measurement."], "values": {"unscreened_plasma_energy_of_free_electrons_eV": 4.46, "least_unscreened_plasma_energy_over_polarisations_eV": 3.9, "polarisation_of_plasmon_and_onset": "across c", "lowest_plasmon_eV": 18.96, "interband_onset_eV": null, "reflectance_percent": {"450 nm": 61, "550 nm": 58, "633 nm": 60, "650 nm": 60}, "permittivity_at_633_nm": {"ε1": -5.0, "ε2": 22}, "interband_ε2": {"0.5 eV": 66, "0.75 eV": 49, "1 eV": 39, "1.25 eV": 33, "1.5 eV": 25, "2 eV": 21, "3 eV": 11, "5 eV": 4.5}, "plasmonic_quality_−ε1/ε2_at_633_nm": 0.23, "colour_CIELAB": {"L*": 81, "a*": 2, "b*": -2, "C*": 3}, "sunlight_absorbed_by_an_opaque_piece_percent": 37, "daylight_through_a_10_nm_film_percent": 22, "width_of_hyperbolic_range_eV": 0.0, "absorption_of_a_small_sphere_in_water_um2_per_um3": {"400 to 700 nm": 16, "700 to 1350 nm": 4.7}, "mean_interband_ε2_from_800_to_2500_nm": 41}, "structure": {"cell": {"a": 6.968, "c": 5.233}, "sites": [["Pd", "2c", "1/3", "2/3", 0], ["Ir", "1a", 0, 0, 0], ["Te", "6k", 0.3266, 0, 0.2596]], "relaxed_in": "r²SCAN+rVV10", "starting_structure": "a guess, made by putting other elements into another crystal's structure, and relaxing or resizing it with learned potentials"}, "ground_state": {"method": "r²SCAN+rVV10", "program": "dft", "energy_above_hull_meV_per_atom": 0, "magnetic_order": "none"}, "notes_on_the_results": {"notes": ["The free electrons' plasma energy is 4.46 eV (4.7 across c and 3.9 along c). The plasmon is given for light polarised across c, where the crystal conducts best. That polarisation's ε₁ first rises through zero at 4.94 eV, but with an ε₂ of 4.3 that is too damped to count as a plasmon. With such a loss a zero counts only if its width is under a fifth of its energy, and this one's width is 3.85 eV. The lowest zero that is sharp, or has little loss, is the plasmon at 18.96 eV.", "Up to 8 eV, the mean ε₂ of the transitions between bands has local peaks of 67 at 0.5 eV and 5.8 at 6.8 eV. For light polarised across c, the ε₂ of the transitions between bands is already over 1 at 0.3 eV, the lowest energy that is looked at, so no onset is given. A clear window, in which it stays under 1 just above the plasmon, is looked for only where the plasmon lies under 5 eV.", "At 633 nm, depending on the polarisation, it reflects 61% across c and 59% along c, a contrast of 2 points.", "Between 0.5 and 5 eV, a small sphere of it in water absorbs with its most prominent peak at 4.43 eV, where its cross-section for each volume is 87 μm² per μm³ and ε is −1.6 + 4.2i for the polarisation that absorbs most. The sphere's plasmon needs ε₁ near −3.5 and a small ε₂.", "From 4.94 eV to 6.84 eV, ε₁ is negative for one polarisation and positive for another, and that is the widest of several such stretches. But to count as hyperbolic it has to be larger in size than ε₂ in both, and no such range is 0.05 eV wide. Within that stretch it comes nearest at 6.04 eV, where ε is 1.5 + 4.9i across c and −1.2 + 4.8i along c."]}, "run_times": {"this_property": ["r²SCAN+rVV10 single point with independent-particle optics (9 atoms, 324 k-points, 152 bands, k·p interpolation between the k-points): 77 s on 4 vCPUs (AMD EPYC)."]}}